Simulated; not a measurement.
{"formula": "FeAu5", "space_group": "P-62m", "property": "orbital make-up of the electronic states", "method": {"name": "r²SCAN, with Löwdin's projections of the states", "program": "our DFT code", "known_error": "In our tests on 61 crystals, our DFT code and VASP agreed within 0.05 eV on a centre and 1 point on a share nine times in ten, but another choice of orbitals often changes a share by 10 to 60% of itself, and typically moves a centre by 0.1 eV, or by 0.3 for an early metal's d and 0.7 for a metal's p."}, "notes": ["Our DFT code projects the states on free atoms' orbitals, made orthogonal by Löwdin's method, and our own script averages over energy, so counts and shares are approximate.", "A shell's centre is the mean energy of the middle 80% of its filled states, over all its element's atoms, and its marks are the means around their 10% and 90% points. Its count includes its share of the bonds, so a formally empty shell has one too.", "Energies are from the Fermi level, and states are counted down to −12 eV. A shell may have gaps between its marks, so its centre is a mean and needn't be a level. Weight in a distant band can pull a mark far out, and the centre too.", "Densities of states are of both spins, and are converged to about 5%, except beside narrow peaks and in dips. Those at the Fermi level are averaged over about 0.1 eV, so beside a steep edge they take in its tail.", "These states are calculated without spin–orbit coupling, which would split Au 5d.", "The remaining notes are on the crystal's structure and ground state.", "r²SCAN puts the magnetic metals Cr, Fe and Co too low in energy beside many of their compounds, so one that has been made can seem unstable, most of all where that element is among its competing phases.", "r²SCAN can give a metal moments that are too large, or that the real one lacks, and can choose the wrong order."], "caution": "Some of these results are doubtful; see the notes after them.", "values": {"filled_shells": {"Fe 3d": {"electrons_per_atom": 6.5, "centre_eV": -3.41, "lower_mark_eV": -5.5, "upper_mark_eV": -0.6}, "Au 5d": {"electrons_per_atom": 9.7, "centre_eV": -4.52, "lower_mark_eV": -6.5, "upper_mark_eV": -2.5}}, "states_at_the_fermi_level_per_eV_per_atom": 0.38, "mean_states_per_eV_per_atom_in_ranges_from_the_fermi_level": {"−1.5 to 0 eV": 0.41, "−0.3 to 0 eV": 0.45, "0 to 0.3 eV": 0.36, "0 to 1.5 eV": 0.52}, "shares_at_the_fermi_level_percent": {"Fe 3d": 35, "Au 5d": 18, "the rest": 47}, "states_at_the_fermi_level_per_eV_per_atom_of_its_element": {"Fe 3d": 0.8, "Au 5d": 0.082}}, "structure": {"cell": {"a": 4.927, "c": 4.816}, "sites": [["Fe", "1a", 0, 0, 0], ["Au", "2c", "1/3", "2/3", 0], ["Au", "3g", 0.326, 0, 0.5]], "relaxed_in": "r²SCAN", "starting_structure": "a calculated one from the Alexandria database"}, "ground_state": {"method": "r²SCAN", "program": "our DFT code", "energy_above_hull_meV_per_atom": 64, "magnetic_order": "ferromagnetic", "kind_of_order_is_decided_in_this_method": false}, "notes_on_the_results": {"notes": ["Within 1.5 eV of the Fermi level the density of states, per eV and atom and averaged over about 0.1 eV, is highest (0.72) at +0.50 eV. Within 1.5 eV of the Fermi level it is lowest (0.33) at −0.90 eV.", "The rest of the states lies in shells that aren't named, such as most elements' outer s, or in no orbital, as between the atoms. At the Fermi level it is so large that the named shells are a poor description. Most metals' empty p shells aren't projected on, so their neighbours' counts and shares take in part of that weight.", "The remaining notes are on the crystal's structure and ground state.", "The magnetic order is undecided, since the lowest states are too close to rank with confidence."]}, "run_times": {"this_property": ["Our DFT code, r²SCAN single point with density of states, 2 runs (6 atoms, 3,150-point k-mesh for the density of states, spin-polarised): 44 s (8×8×8 k-mesh) and 77 s (1,859 k-points) on 16 vCPUs (Intel Xeon)."]}}